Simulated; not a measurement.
{"formula": "InCrF4", "space_group": "C2/c", "property": "magnetic ordering temperature, exchange couplings and magnons", "method": {"name": "r²SCAN+U (U = 1 eV on Cr) fit to collinear orders' energies, with a classical Monte Carlo", "program": "The DFT code and UppASD 6.0.2", "known_error": "On oxides and fluorides with a U it was mostly too low, and came within a quarter of the measured ordering temperature for 7 of 9 in our first test but only 1 of 11 in a second, where it gave 0.1 to 2 times the measured one, and it was far too high for a ferromagnetic iodide."}, "notes": ["These values belong to the calculated collinear order, which may well not be the real one, and another order would have others.", "The couplings are from the energies of collinear orders, with the relaxed crystal held. 16 runs were made, in cells of up to 24 atoms. The k-meshes have 30 to 60 points.", "The model leaves out anisotropy, which can hold a collinear order against a small gain.", "The Curie–Weiss temperature is much rougher than an ordering temperature, and can have the wrong sign where couplings compete.", "A coupling's neighbours are the number of such pairs that an atom of its first site has, on average.", "With the same couplings, quantum spins S would have mean-field and Curie–Weiss temperatures (S + 1)/S times as large as these classical ones.", "With a U the couplings and magnons may still be too strong. Classical spins order too low, which can hide that in the temperature.", "The remaining notes are on the crystal's structure and ground state.", "In our tests on five chlorides and bromides, the gap in r²SCAN with a U was up to 1.5 eV too narrow. We have tested no fluoride, whose gap may be several eV too narrow.", "r²SCAN+U can choose the wrong magnetic order, or give one to a crystal that really has none."], "caution": "Some of these results are doubtful; see the notes after them.", "values": {"neel_temperature_K": null, "mean_field_temperature_K": null, "curie_weiss_temperature_K": -17, "model_keeps_the_order": false, "magnon_bandwidth_meV": null, "mean_spins_with_what_they_induce_μB": {"Cr": 3.0}, "chief_couplings": [{"pair": "Cr–Cr", "distance_Å": 3.67, "neighbours": 4, "spins": "opposed", "J_meV": -1.25}, {"pair": "Cr–Cr", "distance_Å": 5.0, "neighbours": 2, "spins": "parallel", "J_meV": 0.02}, {"pair": "Cr–Cr", "distance_Å": 5.36, "neighbours": 2, "spins": "parallel", "J_meV": -0.04}, {"pair": "Cr–Cr", "distance_Å": 6.43, "neighbours": 2, "spins": "opposed", "J_meV": 0.07}, {"pair": "Cr–Cr", "distance_Å": 7.33, "neighbours": 2, "spins": "parallel", "J_meV": 0.2}]}, "structure": {"cell": {"a": 13.374, "b": 5.002, "c": 5.362, "beta": 107.07}, "sites": [["In", "4e", 0, 0.2323, 0.25], ["Cr", "4c", 0.25, 0.25, 0], ["F", "8f", 0.1119, 0.3842, 0.9264], ["F", "8f", 0.2099, 0.05, 0.6774]], "relaxed_in": "r²SCAN+U (U = 1 eV on Cr)", "starting_structure": "a calculated one from the Alexandria database"}, "ground_state": {"method": "r²SCAN+U", "program": "dft", "energy_above_hull_meV_per_atom": 0, "magnetic_order": "antiferromagnetic"}, "notes_on_the_results": {"notes": ["They are fitted to E = −Σ J e·e over pairs of unit vectors, so a positive J favours parallel spins. There are 7 couplings, out to 7.3 Å, which take in those of longer bonds. Of the couplings, 2 are too small to tell from none, and taken as none. The fit misses the energies by 0.02 meV per spin, where those energies span 5.1 meV per spin. One of the orders lies 0.12 meV per spin below the calculated order.", "All of one atom's couplings add up to: Cr +5.23 meV. In such a sum each counts as positive where it favours this order. In the model, parallel spins lie 4.9 meV per spin above this order, with the structure held.", "Cooled in UppASD, the model ends in another collinear order, 0.14 meV per spin below this order. That gain is 5.0% of the cooled state's energy. In that state the Cr–Cr pairs at 6.43 Å that are opposed in this order have a mean cosine of +1.00.", "In a classical Monte Carlo (UppASD) the cooled state orders at 13 K, against 21 K in mean field. Since that state isn't the collinear order that was calculated, neither of its temperatures is given as a value."]}, "run_times": {"this_property": ["r²SCAN+U single point, 6 runs (spin-polarised): from 15 s (12 atoms, 60 k-points) to 33 s (24 atoms, 30 k-points) on 4 vCPUs (AMD EPYC), summing to 2.4 min.", "r²SCAN+U single point, 10 runs (24 atoms, spin-polarised): from 8 s (32 k-points) to 16 s (30 k-points) on 16 vCPUs (AMD EPYC), summing to 1.9 min.", "UppASD, classical Heisenberg Monte Carlo temperature scan with the model's ground state (2 spins and 12 couplings per cell, supercells of some thousands of spins): 21 s on 16 vCPUs (Intel Xeon).", "Together these used 46 vCPU-minutes."]}}